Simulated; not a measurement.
{"subject": "A step of wet etching: the B–N bond of B(OH)₂–NHSiH₃, attacked in water by water, helped by H₃PO₄, with 3 further water molecules", "context": "The cluster is a free molecule that stands for one site of SiBN, with no lattice to hold it. The etchant is met in hot phosphoric acid. Clusters and etchants are crossed systematically, so this needn't be a workable etch, and one step's rate isn't a film's etch rate.", "cluster_smiles": "O[B:1](O)[NH:2][SiH3]", "etchant_smiles": "[OH2:3].OP(O)(O)=O", "numbered_atoms": "1 is the centre, 2 leaves it, and 3 or an atom like it attacks. Protons on N, O, S and halogens are free to move, so the names are of the starting forms.", "total_charge": 0, "method": {"search": "A learned potential (OrbMol-v2), with a correction for the solvent that we fitted to DFT, searched at random for the complexes, intermediates and saddles, with protons passing directly or by way of the other molecules. It kept only paths on which the named etchant breaks the named bond, though a water may bind the centre too, and which leave the cluster's other bonds whole. So an attack by another of the molecules, on another bond or on a capping group may be faster. Most of that search ran on a quicker network that we taught to copy the potential, which then refined the lowest. All structures are closed shells, so no path by way of radicals, or of the solid's own electrons and holes, was searched.", "structures_and_vibrations": "B3LYP-D4 in PySCF, in a C-PCM continuum of water with SMD's radii (but at least 2 Å for metals), then converged the lowest candidates, followed each saddle downhill to both its ends by relaxations in short steps, and gave the vibrations, by differences of its forces. Its basis is def2-SVP on H to F, and def2-TZVP on heavier atoms without the main groups' f functions, with diffuse functions on N, chalcogens and halogens. Every structure, vibration and energy here is from DFT or beyond. ", "energies": "Final energies are single points by PySCF, in the def2-TZVPD basis with density fitting, in SMD's continuum of water at 25 °C, with SMD18's radii for Br and I and at least 2 Å for each metal. Elements past Kr have def2's scalar-relativistic core potentials, and there is no other relativity, no spin–orbit coupling and no counterpoise correction. The second continuum is C-PCM, with 1.2 times the van der Waals radii (1.32 Å for H, and at least 2.4 Å for metals) and no surface tensions. The values in a vacuum are on the same structures. There most ions with two or more negative charges don't bind their last electrons, which only the basis holds in. CCSD(T) is a composite estimate of its basis limit in a vacuum, with ωB97M-V's solvation energy added: Hartree–Fock in quadruple zeta, MP2's correlation extrapolated from triple and quadruple zeta (both by PySCF), and Psi4's DLPNO-CCSD(T) less its local MP2 in triple zeta, with its normal cut-offs, but for a tight one on pairs and looser ones on triples. The bases are jun-cc-pV(n+d)Z for H, B to F and Al to Cl, cc-pwCVnZ for the d block, and aug-cc-pwCVnZ less its highest diffuse shell for the heavier p block, with core potentials from Cu on. The d block's outer cores and the heavier p block's d shells are correlated, and other cores are frozen. On 14 small reactions of ours, the local approximation was 0.014 eV (0.6% of their mean size) from canonical CCSD(T) on average, and at most 0.04 eV (3%), and bound every complex a little too weakly. ωB97M-V was repeated in def2-QZVPPD, as a check of the basis. Psi4 repeated ωB97M-V as a second code, with PCMSolver's IEF-PCM on the same spheres, in the median of five tilings. It began from PySCF's orbitals in a small basis, and took from PySCF SMD's surface tensions and any core potentials' integrals.", "charges_and_bond_orders": "Charges, Wiberg's bond orders (both in intrinsic atomic orbitals) and frontier levels are ωB97M-V's in SMD. Atoms are numbered by their lines in that point's own structure, and angles are in degrees.", "free_energies": "A free energy adds to each method's energy the zero-point and thermal terms of a rigid rotor and harmonic oscillator, with Grimme's free-rotor entropy for soft modes, at 1 mol/L. Each state is the lowest arrangement that was found for it, with no symmetry number or entropy of conformers, so values are for one bond. Changes of conformer and of hydrogen bonds, the moves of protons away from an intermediate's centre or within the reactants' and products' complexes, and a metal's uptake of water are all taken to be fast.", "barriers_and_rates": "The barrier is the largest rise in free energy along the path, from the separate reactants, their complex, or any intermediate that is reached before that rise's top. B3LYP-D4, with estimated thermal terms, judges which minima off the path are so reached. But where such a minimum seemed deep enough to raise the barrier, and its way in lay within about 30 kJ/mol of that top, ωB97M-V at 25 °C settles it for all methods. Every method's barrier is along the path that is lowest by ωB97M-V, which needn't be its own lowest. Rates are Eyring's, with no tunnelling or recrossing. The continuum is that of pure water at 25 °C at every temperature, which is a rough stand-in for a hot or concentrated bath, and its own entropy is counted in the energy. Bringing molecules together costs a gas's entropy here, so a barrier from the separate reactants probably grows too fast with temperature, by roughly 15 kJ/mol in 100 K, and these rates give no reliable activation energy. One sort of minimum off the path doesn't count towards the barrier: one with another of the molecules on its centre, if breaking the named bond from there was found to be clearly easier than returning to the path."}, "known_errors": "These calculations missed their check against measurements, in every method. On 31 measured rates of molecules in water, ωB97M-V's barriers are 13 kJ/mol (17%) off on average, which is over a hundredfold in rate. It orders 49 of 53 clearly different pairs of molecules' rates rightly, but its differences are about as far off as the measured ones are large. Against 19 etch rates of Si, Ge and their compounds, each taken as one site's barrier, it's 27 kJ/mol (30%) off, and orders only 16 of 21 clear pairs rightly, so it doesn't predict selectivities. Its 22 activation energies are 30 kJ/mol (51%) too low on average. No molecule tested an oxidation, fluoride's attack on Si, or any bond of Si or Ge but Si–O, and nothing tested HfO₂, ZrO₂, a low-k film or any III–V compound but AlN. Water's own path also runs in such a bath, so a barrier above water's doesn't mean that this etchant slows the step. In our own tests, three new searches in place of the one, with an earlier and less thorough way of following them up, moved 102 barriers by 4 kJ/mol (6%) on average, 13 of them by over 10, and by at most 26. Converging and vibrating the structures again in a triple-zeta basis on every atom moved 21 smaller cases' barriers by 1.2 kJ/mol (1.4%) on average, and by at most 4. The forces leave out the grid's response. Adding it, on a finer grid, moved 34 structures' free energies by 0.3 kJ/mol on average (0.4% of a typical barrier), and by at most 3.", "separate_reactants": {"about": "The zero of every level is the cluster alone at 1 mol/L, and the etchant together with its waters at 1 mol/L, each in the continuum.", "cluster": {"centre": "B2", "centre's_charge": 0.92, "centre's_neighbours": [{"atoms": "B2–N4", "group": "NH(Si), which leaves", "length_ang": 1.428, "bond_order": 1.04, "charge": -1.04, "hydrogen_bonds_accepted": 0}, {"atoms": "B2–O1", "group": "OH", "length_ang": 1.381, "bond_order": 0.98, "charge": -0.75, "hydrogen_bonds_accepted": 0, "angle_from_the_leaving_atom": 118}, {"atoms": "B2–O3", "group": "OH", "length_ang": 1.379, "bond_order": 0.99, "charge": -0.75, "hydrogen_bonds_accepted": 0, "angle_from_the_leaving_atom": 124}], "highest_filled_eV": -9.938, "lowest_empty_eV": 0.649}, "etchant_with_its_waters": {"molecules": "H₃PO₄ + 4 H₂O", "highest_filled_eV": -11.133}}, "mechanism": "associative: the centre takes a new group, and the bond breaks afterwards", "lowest_path_found": [{"point": "the reactants' complex", "molecules": "BSiH₆NO₂ + H₃PO₄ + 4 H₂O", "free_energy_at_25_C_kJ_per_mol": {"ωB97M-V": 21.7, "PBE0-D3(BJ)": 17.5, "r²SCAN-D4": 16.0, "LC-ωPBE-D3(BJ)": 22.1, "ωB97M-V in C-PCM": 28.0}, "energy_without_thermal_terms_by_ωB97M-V_kJ_per_mol": -35.9, "centre": "B2", "centre's_charge": 0.89, "centre's_neighbours": [{"atoms": "B2–N4", "group": "NH(Si), which leaves", "length_ang": 1.427, "bond_order": 1.04, "charge": -1.02, "hydrogen_bonds_accepted": 0}, {"atoms": "B2–O1", "group": "OH", "length_ang": 1.381, "bond_order": 0.98, "charge": -0.73, "hydrogen_bonds_accepted": 1, "angle_from_the_leaving_atom": 123}, {"atoms": "B2–O3", "group": "OH", "length_ang": 1.38, "bond_order": 0.99, "charge": -0.74, "hydrogen_bonds_accepted": 0, "angle_from_the_leaving_atom": 118}]}, {"point": "saddle 1", "what": "Between the two ends of its descents, B2–O12 forms.", "unstable_mode_per_cm": "172i", "that_mode_mostly_changes": ["B2–O12"], "free_energy_at_25_C_kJ_per_mol": {"ωB97M-V": 60.7, "PBE0-D3(BJ)": 59.8, "r²SCAN-D4": 58.4, "LC-ωPBE-D3(BJ)": 61.3, "ωB97M-V in C-PCM": 72.3}, "energy_without_thermal_terms_by_ωB97M-V_kJ_per_mol": -6.8, "centre": "B2", "centre's_charge": 0.88, "centre's_neighbours": [{"atoms": "B2–N4", "group": "NH₂(Si), which leaves", "length_ang": 1.557, "bond_order": 0.71, "charge": -0.86, "hydrogen_bonds_accepted": 0}, {"atoms": "B2–O1", "group": "OH", "length_ang": 1.371, "bond_order": 1.02, "charge": -0.73, "hydrogen_bonds_accepted": 0, "angle_from_the_leaving_atom": 118}, {"atoms": "B2–O3", "group": "OH", "length_ang": 1.372, "bond_order": 1.03, "charge": -0.74, "hydrogen_bonds_accepted": 0, "angle_from_the_leaving_atom": 117}, {"atoms": "B2–O12", "group": "OH₂", "length_ang": 2.043, "bond_order": 0.26, "charge": -0.66, "hydrogen_bonds_accepted": 1, "angle_from_the_leaving_atom": 95}], "other_imaginary_modes_counted_as_real_per_cm": ["57i"]}, {"point": "intermediate 1", "what": "an adduct", "molecules": "BSiH₉NO₃⁺ + H₂PO₄⁻ + 3 H₂O", "free_energy_at_25_C_kJ_per_mol": {"ωB97M-V": 26.7, "PBE0-D3(BJ)": 22.2, "r²SCAN-D4": 23.0, "LC-ωPBE-D3(BJ)": 19.5, "ωB97M-V in C-PCM": 40.4}, "energy_without_thermal_terms_by_ωB97M-V_kJ_per_mol": -41.7, "centre": "B2", "centre's_charge": 0.87, "centre's_neighbours": [{"atoms": "B2–N4", "group": "NH₂(Si), which leaves", "length_ang": 1.618, "bond_order": 0.62, "charge": -0.85, "hydrogen_bonds_accepted": 0}, {"atoms": "B2–O1", "group": "OH", "length_ang": 1.446, "bond_order": 0.83, "charge": -0.74, "hydrogen_bonds_accepted": 1, "angle_from_the_leaving_atom": 105}, {"atoms": "B2–O3", "group": "OH", "length_ang": 1.426, "bond_order": 0.9, "charge": -0.78, "hydrogen_bonds_accepted": 0, "angle_from_the_leaving_atom": 112}, {"atoms": "B2–O13", "group": "OH₂", "length_ang": 1.519, "bond_order": 0.67, "charge": -0.62, "hydrogen_bonds_accepted": 0, "angle_from_the_leaving_atom": 107}]}, {"point": "saddle 2", "what": "Between the two ends of its descents, H28 moves from O13 to O9.", "unstable_mode_per_cm": "705i", "that_mode_mostly_changes": ["O9–H28", "O13–H28"], "free_energy_at_25_C_kJ_per_mol": {"ωB97M-V": 18.4, "PBE0-D3(BJ)": 13.1, "r²SCAN-D4": 12.4, "LC-ωPBE-D3(BJ)": 10.4, "ωB97M-V in C-PCM": 26.0}, "energy_without_thermal_terms_by_ωB97M-V_kJ_per_mol": -39.9, "note": "By ωB97M-V, with the thermal terms, it lies under a neighbouring minimum, and so is no barrier from that side.", "centre": "B2", "centre's_charge": 0.86, "centre's_neighbours": [{"atoms": "B2–N4", "group": "NH₂(Si), which leaves", "length_ang": 1.607, "bond_order": 0.64, "charge": -0.84, "hydrogen_bonds_accepted": 0}, {"atoms": "B2–O1", "group": "OH", "length_ang": 1.461, "bond_order": 0.8, "charge": -0.75, "hydrogen_bonds_accepted": 1, "angle_from_the_leaving_atom": 105}, {"atoms": "B2–O3", "group": "OH", "length_ang": 1.434, "bond_order": 0.89, "charge": -0.79, "hydrogen_bonds_accepted": 0, "angle_from_the_leaving_atom": 106}, {"atoms": "B2–O13", "group": "OH₂", "length_ang": 1.5, "bond_order": 0.71, "charge": -0.68, "hydrogen_bonds_accepted": 0, "angle_from_the_leaving_atom": 109}], "other_changing_bonds": [{"atoms": "O9–H28", "length_ang": 1.215, "bond_order": 0.41}, {"atoms": "O13–H28", "length_ang": 1.201, "bond_order": 0.41}]}, {"point": "intermediate 2", "what": "an adduct", "molecules": "BSiH₈NO₃ + H₃PO₄ + 3 H₂O", "free_energy_at_25_C_kJ_per_mol": {"ωB97M-V": 15.3, "PBE0-D3(BJ)": 11.8, "r²SCAN-D4": 12.8, "LC-ωPBE-D3(BJ)": 9.8, "ωB97M-V in C-PCM": 17.3}, "energy_without_thermal_terms_by_ωB97M-V_kJ_per_mol": -48.8, "centre": "B2", "centre's_charge": 0.86, "centre's_neighbours": [{"atoms": "B2–N4", "group": "NH₂(Si), which leaves", "length_ang": 1.638, "bond_order": 0.59, "charge": -0.86, "hydrogen_bonds_accepted": 0}, {"atoms": "B2–O1", "group": "OH", "length_ang": 1.471, "bond_order": 0.78, "charge": -0.74, "hydrogen_bonds_accepted": 1, "angle_from_the_leaving_atom": 108}, {"atoms": "B2–O3", "group": "OH", "length_ang": 1.442, "bond_order": 0.87, "charge": -0.79, "hydrogen_bonds_accepted": 0, "angle_from_the_leaving_atom": 104}, {"atoms": "B2–O13", "group": "OH", "length_ang": 1.458, "bond_order": 0.81, "charge": -0.74, "hydrogen_bonds_accepted": 1, "angle_from_the_leaving_atom": 109}]}, {"point": "saddle 3", "what": "Between the two ends of its descents, B2–N4 breaks.", "unstable_mode_per_cm": "216i", "that_mode_mostly_changes": ["B2–N4"], "free_energy_at_25_C_kJ_per_mol": {"ωB97M-V": 27.5, "PBE0-D3(BJ)": 26.0, "r²SCAN-D4": 23.3, "LC-ωPBE-D3(BJ)": 28.5, "ωB97M-V in C-PCM": 30.8}, "energy_without_thermal_terms_by_ωB97M-V_kJ_per_mol": -30.6, "centre": "B2", "centre's_charge": 0.92, "centre's_neighbours": [{"atoms": "B2–N4", "group": "NH₂(Si), which leaves", "length_ang": 2.2, "bond_order": 0.23, "charge": -0.96, "hydrogen_bonds_accepted": 0}, {"atoms": "B2–O1", "group": "OH", "length_ang": 1.394, "bond_order": 0.91, "charge": -0.71, "hydrogen_bonds_accepted": 1, "angle_from_the_leaving_atom": 99}, {"atoms": "B2–O3", "group": "OH", "length_ang": 1.392, "bond_order": 0.96, "charge": -0.75, "hydrogen_bonds_accepted": 0, "angle_from_the_leaving_atom": 100}, {"atoms": "B2–O13", "group": "OH", "length_ang": 1.403, "bond_order": 0.91, "charge": -0.72, "hydrogen_bonds_accepted": 1, "angle_from_the_leaving_atom": 98}]}, {"point": "the products' complex", "molecules": "H₂PO₄⁻ + BH₃O₃ + SiH₆N⁺ + 3 H₂O", "free_energy_at_25_C_kJ_per_mol": {"ωB97M-V": -18.8, "PBE0-D3(BJ)": -25.1, "r²SCAN-D4": -25.3, "LC-ωPBE-D3(BJ)": -22.3, "ωB97M-V in C-PCM": -17.7}, "energy_without_thermal_terms_by_ωB97M-V_kJ_per_mol": -77.8, "centre": "B2", "centre's_charge": 0.98, "centre's_neighbours": [{"atoms": "B2–N4", "group": "NH₃(Si), which leaves", "length_ang": 4.462, "bond_order": 0, "charge": -0.8, "hydrogen_bonds_accepted": 0}, {"atoms": "B2–O1", "group": "OH", "length_ang": 1.357, "bond_order": 1.04, "charge": -0.77, "hydrogen_bonds_accepted": 0}, {"atoms": "B2–O3", "group": "OH", "length_ang": 1.384, "bond_order": 0.94, "charge": -0.72, "hydrogen_bonds_accepted": 1}, {"atoms": "B2–O12", "group": "OH", "length_ang": 1.373, "bond_order": 1.0, "charge": -0.75, "hydrogen_bonds_accepted": 0}], "imaginary_modes_counted_as_real_per_cm": ["7i"]}], "barrier": {"at_25_C_kJ_per_mol": {"ωB97M-V": 60.7, "PBE0-D3(BJ)": 59.8, "r²SCAN-D4": 58.4, "LC-ωPBE-D3(BJ)": 61.3, "ωB97M-V in C-PCM": 72.3}, "range_over_the_methods_kJ_per_mol": 13.9, "that_range_as_percent_of_ωB97M-V's_barrier": 23, "by_ωB97M-V_it_runs": "from the separate reactants to saddle 1", "its_parts_by_ωB97M-V_kJ_per_mol": {"energy_in_a_vacuum": 16.3, "the_continuum": -23.1, "zero_point_energy": 13.2, "thermal_enthalpy": -1.1, "minus_T_times_entropy": 55.4}, "the_same_rise_by_the_structures'_B3LYP-D4_kJ_per_mol": 50.3, "the_same_rise_in_repeats_kJ_per_mol": {"ωB97M-V/def2-QZVPPD": 63.2, "ωB97M-V by Psi4": 60.2}}, "rates": [{"celsius": 25, "barrier_by_ωB97M-V_kJ_per_mol": 60.7, "log10_of_the_rate_per_second_with_1_mol_per_L_of_etchant": {"ωB97M-V": 2.2, "PBE0-D3(BJ)": 2.3, "r²SCAN-D4": 2.6, "LC-ωPBE-D3(BJ)": 2.1, "ωB97M-V in C-PCM": 0.1}, "log10_of_the_dilute_rate_constant_from_the_separate_reactants_by_ωB97M-V_L_per_mol_s": 2.2}, {"celsius": 80, "barrier_by_ωB97M-V_kJ_per_mol": 71.4, "log10_of_the_rate_per_second_with_1_mol_per_L_of_etchant": {"ωB97M-V": 2.3, "PBE0-D3(BJ)": 2.4, "r²SCAN-D4": 2.6, "LC-ωPBE-D3(BJ)": 2.2, "ωB97M-V in C-PCM": 0.6}}, {"celsius": 160, "barrier_by_ωB97M-V_kJ_per_mol": 87.1, "log10_of_the_rate_per_second_with_1_mol_per_L_of_etchant": {"ωB97M-V": 2.5, "PBE0-D3(BJ)": 2.6, "r²SCAN-D4": 2.7, "LC-ωPBE-D3(BJ)": 2.4, "ωB97M-V in C-PCM": 1.1}}], "another_path": {"mechanism": "associative: the centre takes a new group, and the bond breaks afterwards", "points": ["the reactants' complex", {"point": "saddle 4", "what": "Between the two ends of its descents, B2–O12 forms and H27 moves from O12 to O13.", "unstable_mode_per_cm": "158i", "that_mode_mostly_changes": ["B2–O12"], "free_energy_at_25_C_kJ_per_mol": {"ωB97M-V": 61.0, "PBE0-D3(BJ)": 58.7, "r²SCAN-D4": 55.2, "LC-ωPBE-D3(BJ)": 61.1, "ωB97M-V in C-PCM": 66.0}, "energy_without_thermal_terms_by_ωB97M-V_kJ_per_mol": -10.1, "centre": "B2", "centre's_charge": 0.89, "centre's_neighbours": [{"atoms": "B2–N4", "group": "NH₂(Si), which leaves", "length_ang": 1.549, "bond_order": 0.72, "charge": -0.85, "hydrogen_bonds_accepted": 0}, {"atoms": "B2–O1", "group": "OH", "length_ang": 1.374, "bond_order": 1.02, "charge": -0.73, "hydrogen_bonds_accepted": 0, "angle_from_the_leaving_atom": 113}, {"atoms": "B2–O3", "group": "OH", "length_ang": 1.362, "bond_order": 1.04, "charge": -0.75, "hydrogen_bonds_accepted": 0, "angle_from_the_leaving_atom": 119}, {"atoms": "B2–O12", "group": "OH₂", "length_ang": 2.09, "bond_order": 0.24, "charge": -0.67, "hydrogen_bonds_accepted": 1, "angle_from_the_leaving_atom": 94}]}, "intermediate 2", "saddle 3", "the products' complex"], "barrier_at_25_C_kJ_per_mol": {"ωB97M-V": 61.0, "PBE0-D3(BJ)": 58.7, "r²SCAN-D4": 55.2, "LC-ωPBE-D3(BJ)": 61.1, "ωB97M-V in C-PCM": 66.0}}, "other_minima": [{"point": "intermediate 3", "what": "an adduct", "molecules": "BSiH₉PNO₆ + 4 H₂O", "free_energy_at_25_C_kJ_per_mol": {"ωB97M-V": 4.6, "PBE0-D3(BJ)": 3.0, "r²SCAN-D4": 2.9, "LC-ωPBE-D3(BJ)": -0.7, "ωB97M-V in C-PCM": 3.8}, "energy_without_thermal_terms_by_ωB97M-V_kJ_per_mol": -58.7, "centre": "B2", "centre's_charge": 0.86, "centre's_neighbours": [{"atoms": "B2–N4", "group": "NH₂(Si), which leaves", "length_ang": 1.646, "bond_order": 0.59, "charge": -0.86, "hydrogen_bonds_accepted": 0}, {"atoms": "B2–O1", "group": "OH", "length_ang": 1.443, "bond_order": 0.83, "charge": -0.74, "hydrogen_bonds_accepted": 1, "angle_from_the_leaving_atom": 108}, {"atoms": "B2–O3", "group": "OH", "length_ang": 1.43, "bond_order": 0.89, "charge": -0.79, "hydrogen_bonds_accepted": 0, "angle_from_the_leaving_atom": 109}, {"atoms": "B2–O11", "group": "O(P)", "length_ang": 1.488, "bond_order": 0.72, "charge": -0.86, "hydrogen_bonds_accepted": 0, "angle_from_the_leaving_atom": 105}]}], "net_reaction": {"about": "That bond's reaction with the neutral reagent, between separate molecules in the continuum with no explicit water, each at 1 mol/L but for water, which is pure. Against eight measured equilibria, ωB97M-V's net reactions are 28 kJ/mol (109%) too favourable for the four in which HF replaces a borate's OH, and 6 (47%) off on average for the rest.", "smiles": "O + OB(O)N[SiH3] >> N[SiH3] + OB(O)O", "free_energy_at_25_C_kJ_per_mol": {"ωB97M-V": -26.4, "PBE0-D3(BJ)": -25.3, "r²SCAN-D4": -28.5, "LC-ωPBE-D3(BJ)": -24.4, "CCSD(T)": -24.3, "ωB97M-V in C-PCM": -29.8}, "energy_without_thermal_terms_by_ωB97M-V_kJ_per_mol": -13.0}, "other_saddles_or_held_points": {"about": "These are the structures' own B3LYP-D4 energies, with no thermal terms, above the reactants' complex. None is on the paths above.", "list": [{"between": ["the reactants' complex", "intermediate 3"], "is_a_saddle": true, "energy_kJ_per_mol": 20.4, "changing_bonds_ang": ["B–O 2.23"]}, {"between": ["the products' complex", "intermediate 1"], "is_a_saddle": true, "energy_kJ_per_mol": 29.2, "changing_bonds_ang": ["B–N 2.19", "O–H 1.03", "O–H 1.52"]}, {"between": ["the reactants' complex", "an adduct"], "is_a_saddle": true, "energy_kJ_per_mol": 44.2, "changing_bonds_ang": ["B–O 1.86"]}, {"between": ["intermediate 1", "an adduct"], "is_a_saddle": true, "energy_kJ_per_mol": 49.4, "changing_bonds_ang": ["N–H 1.62", "O–H 1.21", "O–H 1.20", "O–H 1.04"]}]}, "starts_in_the_search": 9903, "doubts": ["Some of these results are doubtful; see the notes after them."], "series": ["B(OH)₂ bound to a bridge, in which what changes is the group that leaves", "B(OH)₂–NHSiH₃ with each etchant"], "structures_ang": {"the separate cluster": ["O 1.033 0.781 1.234", "B 0.851 0.664 -0.129", "O 1.711 1.351 -0.960", "N -0.219 -0.163 -0.589", "Si -1.334 -1.045 0.408", "H 1.776 1.355 1.473", "H 1.533 1.232 -1.905", "H -0.339 -0.240 -1.598", "H -2.102 -0.143 1.303", "H -0.638 -2.041 1.262", "H -2.271 -1.749 -0.499"], "the reactants' complex": ["O 1.011 1.566 1.770", "B 1.052 2.246 0.568", "O 1.952 3.282 0.428", "N 0.204 1.930 -0.536", "Si 0.170 2.699 -2.090", "O -0.533 -1.155 -2.375", "O 1.342 -2.215 2.045", "P 0.218 -1.940 1.002", "O 0.976 -1.456 -0.288", "O -0.574 -0.695 1.581", "O -0.656 -3.122 0.781", "O 2.971 -0.264 2.470", "O -2.562 -2.449 -1.075", "O -2.769 -0.139 0.362", "H 0.365 0.826 1.774", "H 2.476 3.440 1.227", "H -0.189 -1.622 -3.151", "H -1.004 2.171 -2.824", "H 1.396 2.427 -2.886", "H 0.046 4.172 -1.949", "H -2.689 0.630 -0.224", "H -1.336 -1.659 -2.097", "H 2.404 0.520 2.279", "H 0.405 -1.328 -1.123", "H -0.408 1.124 -0.415", "H 2.003 -1.452 2.232", "H 3.220 -0.181 3.404", "H -1.967 -2.875 -0.409", "H -3.217 -3.112 -1.337", "H -2.863 -0.919 -0.236", "H -1.444 -0.449 1.093"], "saddle 1": ["O -2.216 0.747 1.232", "B -1.643 0.728 -0.014", "O -2.237 1.471 -1.002", "N -0.912 -0.571 -0.464", "Si -1.954 -2.064 -0.531", "O 2.843 -0.815 -0.614", "O 1.242 0.785 2.569", "P 0.944 -0.775 2.672", "O -0.640 -0.724 3.072", "O 1.035 -1.411 1.301", "O 1.750 -1.360 3.777", "O 0.075 1.770 0.356", "O -0.469 0.828 -3.025", "O 1.803 1.438 -1.633", "H -1.741 0.233 1.916", "H -1.787 1.365 -1.868", "H -0.503 -0.398 -1.398", "H -1.132 -3.106 -1.176", "H -2.290 -2.400 0.864", "H -3.147 -1.722 -1.329", "H 3.723 -0.726 -0.218", "H 2.238 -1.037 0.140", "H 0.834 1.209 1.763", "H -1.041 -1.605 3.162", "H -0.110 -0.803 0.183", "H -0.181 2.701 0.461", "H 0.738 1.747 -0.395", "H 0.428 1.109 -2.731", "H -0.411 0.657 -3.976", "H 2.487 2.104 -1.799", "H 2.275 0.625 -1.295"], "intermediate 1": ["O 1.278 0.819 1.982", "B 1.280 0.798 0.537", "O 2.188 1.673 -0.130", "N -0.254 1.103 0.124", "Si -1.017 2.540 0.919", "O 0.731 -1.071 -2.370", "O -0.410 -0.939 3.165", "P -0.662 -2.124 2.122", "O 0.645 -2.451 1.412", "O -1.621 -1.406 1.048", "O -1.353 -3.239 2.828", "O -0.317 1.391 -2.804", "O 1.607 -0.601 0.045", "O -1.525 -2.358 -1.399", "H 2.173 0.789 2.350", "H 2.165 2.575 0.219", "H -0.298 1.206 -0.908", "H -2.177 2.923 0.087", "H -0.003 3.613 0.946", "H -1.437 2.131 2.270", "H -0.703 -1.988 -1.800", "H 1.305 -1.422 -3.068", "H -1.174 1.452 -3.256", "H 0.395 -0.196 -2.689", "H -0.821 0.265 0.349", "H 0.218 -0.247 2.810", "H 0.229 2.092 -3.193", "H 1.210 -1.393 0.631", "H 1.367 -0.787 -0.917", "H -1.420 -3.321 -1.442", "H -1.601 -1.830 0.132"], "saddle 2": ["O 1.247 0.827 2.000", "B 1.246 0.804 0.539", "O 2.083 1.764 -0.118", "N -0.266 1.157 0.124", "Si -0.992 2.611 0.922", "O 0.654 -1.065 -2.391", "O -0.408 -0.907 3.164", "P -0.683 -2.078 2.125", "O 0.633 -2.404 1.393", "O -1.638 -1.368 1.059", "O -1.328 -3.224 2.815", "O -0.336 1.439 -2.801", "O 1.561 -0.593 0.089", "O -1.581 -2.310 -1.369", "H 2.141 0.766 2.366", "H 3.019 1.537 -0.034", "H -0.304 1.261 -0.909", "H -2.164 2.994 0.106", "H 0.020 3.682 0.933", "H -1.403 2.211 2.279", "H -0.763 -1.943 -1.786", "H 1.183 -1.432 -3.115", "H -1.194 1.532 -3.243", "H 0.336 -0.180 -2.695", "H -0.852 0.332 0.343", "H 0.219 -0.208 2.801", "H 0.229 2.126 -3.190", "H 1.107 -1.498 0.736", "H 1.351 -0.765 -0.867", "H -1.483 -3.274 -1.413", "H -1.633 -1.793 0.137"], "intermediate 2": ["O 1.755 1.034 1.534", "B 1.295 0.938 0.141", "O 1.799 1.964 -0.738", "N -0.328 1.161 0.126", "Si -0.917 2.856 0.291", "O 1.116 -0.987 -2.979", "O 0.859 -0.725 3.223", "P 0.044 -1.866 2.508", "O 0.867 -2.353 1.260", "O -1.225 -1.110 1.940", "O -0.257 -2.980 3.433", "O -1.399 -0.324 -2.127", "O 1.584 -0.432 -0.267", "O -2.281 -2.054 -0.208", "H 1.790 1.945 1.859", "H 2.765 1.933 -0.790", "H -0.709 0.746 -0.749", "H -2.337 2.792 0.700", "H -0.779 3.511 -1.022", "H -0.103 3.516 1.331", "H -3.251 -2.053 -0.203", "H 1.558 -0.414 -3.626", "H 1.207 0.005 2.600", "H 1.309 -1.894 -3.267", "H -0.715 0.562 0.871", "H 1.153 -1.604 0.609", "H -0.557 -0.590 -2.565", "H -1.986 -0.013 -2.832", "H 1.432 -0.595 -1.222", "H -2.017 -1.449 -0.947", "H -1.671 -1.521 1.116"], "saddle 3": ["O 0.661 0.650 1.257", "B 1.484 1.185 0.267", "O 1.414 2.560 0.061", "N 0.393 0.473 -1.507", "Si -0.751 1.639 -2.134", "O -1.700 1.906 1.785", "O 0.150 -1.800 1.851", "P -0.547 -2.738 0.796", "O 0.566 -3.460 -0.040", "O -1.259 -1.798 -0.252", "O -1.432 -3.724 1.458", "O 2.582 -2.099 -0.883", "O 2.670 0.463 0.064", "O -3.067 -0.188 0.624", "H -0.153 1.176 1.443", "H 2.038 2.888 -0.601", "H 1.118 0.203 -2.175", "H -1.585 2.134 -1.018", "H -1.653 1.070 -3.171", "H 0.017 2.752 -2.740", "H -3.642 -0.609 1.281", "H -1.841 2.728 1.287", "H 0.386 -0.854 1.557", "H -1.867 2.135 2.713", "H -0.040 -0.388 -1.156", "H 1.353 -2.893 -0.363", "H 3.404 -2.528 -0.601", "H 2.617 -1.186 -0.503", "H 3.300 0.917 -0.514", "H -2.636 0.566 1.093", "H -1.983 -1.179 0.121"], "the products' complex": ["O -0.707 -1.396 2.761", "B -0.451 -0.223 3.393", "O 0.114 0.836 2.704", "N -2.659 -0.367 -0.482", "Si -3.089 1.024 0.615", "O 2.998 0.607 -3.215", "O 0.900 0.826 0.134", "P 0.906 -0.652 -0.477", "O 2.268 -1.323 -0.012", "O -0.205 -1.462 0.153", "O 0.859 -0.487 -1.974", "O -0.740 -0.046 4.724", "O 4.421 -0.223 -1.049", "O -1.528 0.455 -2.910", "H -0.479 -1.409 1.791", "H 0.252 1.632 3.239", "H -3.408 -1.066 -0.567", "H -4.372 1.554 0.116", "H -1.986 1.990 0.477", "H -3.199 0.468 1.975", "H 3.182 0.095 -4.017", "H 2.176 0.205 -2.830", "H 0.645 0.857 1.095", "H -2.414 -0.047 -1.456", "H -1.787 -0.874 -0.164", "H -1.131 -0.831 5.135", "H 4.023 0.142 -1.882", "H 4.718 0.550 -0.545", "H 3.105 -0.892 -0.379", "H -0.635 0.108 -2.652", "H -1.778 -0.048 -3.700"], "saddle 4": ["O -1.601 -0.153 -3.022", "B -0.951 -0.601 -1.898", "O 0.002 -1.572 -1.965", "N -1.824 -0.500 -0.622", "Si -2.867 -1.956 -0.268", "O 1.326 -1.859 0.362", "O -0.209 2.174 1.007", "P 0.049 1.117 2.177", "O -0.353 -0.258 1.690", "O -0.965 1.620 3.317", "O 1.420 1.267 2.759", "O 0.200 1.071 -1.402", "O 2.647 0.240 -0.908", "O 3.500 1.856 1.147", "H -1.120 -0.355 -3.839", "H 0.465 -1.785 -1.114", "H 0.749 -1.325 0.971", "H -3.761 -1.557 0.835", "H -3.607 -2.270 -1.505", "H -1.937 -3.030 0.122", "H 2.736 1.690 1.760", "H 1.524 -2.691 0.815", "H 0.182 1.696 -2.144", "H -1.218 -0.350 0.233", "H -2.407 0.345 -0.691", "H -0.070 1.810 0.087", "H 1.164 0.790 -1.287", "H 2.999 0.841 -0.205", "H 2.380 -0.574 -0.429", "H 3.451 2.800 0.933", "H -1.904 1.520 3.083"], "intermediate 3": ["O 1.889 0.536 -1.360", "B 1.104 -0.487 -0.712", "O 1.109 -1.726 -1.425", "N 1.720 -0.723 0.795", "Si 2.079 0.783 1.732", "O 0.639 2.396 -2.895", "O -1.616 -2.020 -0.138", "P -1.653 -0.559 -0.438", "O -2.465 0.289 0.613", "O -2.372 -0.290 -1.798", "O -0.243 0.101 -0.479", "O -1.425 0.044 2.998", "O -0.284 -2.307 2.218", "O -2.020 1.997 -2.874", "H 1.106 1.698 -2.368", "H 0.472 -2.357 -1.054", "H 2.582 -1.272 0.682", "H 0.996 1.750 1.486", "H 3.387 1.283 1.268", "H 2.140 0.404 3.160", "H 1.008 2.330 -3.789", "H -1.037 2.168 -2.882", "H -0.817 -2.398 1.389", "H 1.081 -1.344 1.331", "H -2.105 0.230 1.561", "H -2.083 -0.047 3.704", "H -0.259 -3.181 2.634", "H 2.726 0.195 -1.706", "H -1.016 -0.851 2.899", "H -2.243 0.646 -2.210", "H -2.403 2.711 -2.342"]}, "notes_on_the_results": {"doubts": ["A side branch leads to intermediate 3, with another of the molecules bound to the centre. By our calculation of a like case, in which that molecule is the etchant, breaking the named bond from there, or one like it, is easier than returning to the path. That rival reaction may well be the main one, and the barrier leaves its branch out."]}, "run_times": ["search by a learned potential (OrbMol-v2) plus a model of solvation (31 atoms): 689 s on 32 vCPUs (Intel Xeon).", "convergence of saddles, with the descents to their ends, by B3LYP-D4 in C-PCM water, in PySCF, 8 runs (31 atoms): 550 to 1,063 s each on 16 vCPUs (AMD EPYC, Intel Xeon).", "relaxation of the lowest candidates by B3LYP-D4 in C-PCM water, in PySCF, 5 runs (31 atoms): 243 to 742 s each on 16 vCPUs (AMD EPYC).", "vibrations by B3LYP-D4 in C-PCM water, in PySCF, 9 runs (31 atoms): 603 to 1,661 s each on 32 vCPUs (AMD EPYC, Intel Xeon).", "def2-TZVPD single points in PySCF, in four functionals in SMD water, and in ωB97M-V also in C-PCM and a vacuum, 12 runs (31 atoms): 642 to 1,380 s each on 8 vCPUs (AMD EPYC, Intel Xeon).", "search by a learned potential (OrbMol-v2) plus a model of solvation, 2 runs (11 to 20 atoms): 104 to 636 s each on 16 vCPUs (AMD EPYC, Intel Xeon).", "relaxation of the lowest candidates by B3LYP-D4 in C-PCM water, in PySCF, 4 runs (3 to 11 atoms): 17 to 73 s each on 4 vCPUs (AMD EPYC).", "vibrations by B3LYP-D4 in C-PCM water, in PySCF, 4 runs (3 to 11 atoms): 7 to 175 s each on 4 vCPUs (AMD EPYC).", "relaxation of the lowest candidates by B3LYP-D4 in C-PCM water, in PySCF (20 atoms): 182 s on 8 vCPUs (AMD EPYC).", "vibrations by B3LYP-D4 in C-PCM water, in PySCF (20 atoms): 343 s on 16 vCPUs (AMD EPYC).", "search by a learned potential (OrbMol-v2) plus a model of solvation, 3 runs (3 to 7 atoms): 10 to 184 s each on 4 vCPUs (AMD EPYC).", "ωB97M-V/def2-QZVPPD single point in SMD water, in PySCF, 9 runs (31 atoms): 202 to 489 s each on 32 vCPUs (AMD EPYC, Intel Xeon).", "def2-TZVPD single points in PySCF, in four functionals in SMD water, and in ωB97M-V also in C-PCM and a vacuum, 5 runs (3 to 20 atoms): 18 to 464 s each on 4 vCPUs (AMD EPYC, Intel Xeon).", "ωB97M-V/def2-QZVPPD single point in SMD water, in PySCF (11 atoms): 54 s on 4 vCPUs (AMD EPYC).", "ωB97M-V/def2-QZVPPD single point in SMD water, in PySCF (20 atoms): 187 s on 8 vCPUs (AMD EPYC)."]}